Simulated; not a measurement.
{"formula": "LaNi2SbAs", "space_group": "P4/nmm", "property": "optical response and colour of a metal", "method": {"name": "r²SCAN", "program": "dft", "known_error": "In our tests on 21 metals, its reflectance near 633 nm missed the measured one by 4 percentage points in the median, but by 19 to 28 in copper, TiN and AuAl₂, and in an earlier test by 38 in VN."}, "notes": ["The spectrum is that of independent particles, without local fields or spin–orbit coupling. The free electrons' damping isn't calculated, but taken as 0.1 eV. The transitions between bands are smeared by 0.1 eV, and their lifetimes, which would smooth peaks and dips, are left out.", "A reflectance is a flat surface's at normal incidence, and the colour is that of its mirror reflection in daylight. They and ε are means over polarisations. The film is free-standing and has that mean ε, and the sunlight is AM1.5G. The sphere is far smaller than the wavelength, and a value for a range is a mean over photon energy.", "r²SCAN misplaces the f levels of La, so the transitions from or to them are unreliable.", "The lowest plasmon is taken as the first energy at which ε₁ rises through zero with an ε₂ under 2, or under 5 if that zero is sharp. The strongest peak of energy loss can lie far higher. Over 8 eV ε₁ often grazes zero, so the plasmon can be many eV wide, and another zero could have counted. Its energy hasn't been tested against measurement."], "values": {"unscreened_plasma_energy_of_free_electrons_eV": 3.61, "least_unscreened_plasma_energy_over_polarisations_eV": 2.44, "polarisation_of_plasmon_and_onset": "across c", "lowest_plasmon_eV": 15.63, "interband_onset_eV": null, "reflectance_percent": {"450 nm": 43, "550 nm": 47, "633 nm": 47, "650 nm": 47}, "permittivity_at_633_nm": {"ε1": 2.7, "ε2": 16}, "interband_ε2": {"0.5 eV": 60, "0.75 eV": 48, "1 eV": 31, "1.25 eV": 18, "1.5 eV": 16, "2 eV": 16, "3 eV": 9.7, "5 eV": 8.1}, "colour_CIELAB": {"L*": 74, "a*": -2, "b*": 5, "C*": 5}, "sunlight_absorbed_by_an_opaque_piece_percent": 47, "daylight_through_a_10_nm_film_percent": 29, "width_of_hyperbolic_range_eV": 0.0, "absorption_of_a_small_sphere_in_water_um2_per_um3": {"400 to 700 nm": 18, "700 to 1350 nm": 7.3}, "mean_interband_ε2_from_800_to_2500_nm": 33}, "structure": {"origin_choice": 2, "cell": {"a": 4.393, "c": 9.692}, "sites": [["La", "2c", 0.25, 0.25, 0.2606], ["Ni", "2a", 0.75, 0.25, 0], ["Ni", "2c", 0.25, 0.25, 0.6007], ["Sb", "2c", 0.25, 0.25, 0.8673], ["As", "2b", 0.75, 0.25, 0.5]], "relaxed_in": "r²SCAN", "starting_structure": "a calculated one from the Open Quantum Materials Database"}, "ground_state": {"method": "r²SCAN", "program": "dft", "energy_above_hull_meV_per_atom": 0, "magnetic_order": "none"}, "notes_on_the_results": {"notes": ["The free electrons' plasma energy is 3.61 eV (4.1 across c and 2.4 along c). The plasmon is given for light polarised across c, where the crystal conducts best. That polarisation's ε₁ first rises through zero at 1.50 eV, but with an ε₂ of 17 that is too damped to count as a plasmon. The lowest zero that is sharp, or has little loss, is the plasmon at 15.63 eV.", "Up to 8 eV, the mean ε₂ of the transitions between bands has a local peak of 12 at 3.9 eV. For light polarised across c, the ε₂ of the transitions between bands is already over 1 at 0.3 eV, the lowest energy that is looked at, so no onset is given. A clear window, in which it stays under 1 just above the plasmon, is looked for only where the plasmon lies under 5 eV.", "At 633 nm, depending on the polarisation, it reflects 49% across c and 45% along c, a contrast of 4 points.", "The absorption of a small sphere of it in water has no strong, clear peak between 0.5 and 5 eV, but rises to 55 μm² per μm³ by 5 eV. The sphere's plasmon needs ε₁ near −3.5 and a small ε₂.", "From 4.54 eV to 5.08 eV, ε₁ is negative for one polarisation and positive for another, and that is the widest of several such stretches. But to count as hyperbolic it has to be larger in size than ε₂ in both, and no such range is 0.05 eV wide. Within that stretch it comes nearest at 4.68 eV, where ε is −0.97 + 9.6i across c and 0.57 + 7.7i along c."]}, "run_times": {"this_property": ["r²SCAN single point with independent-particle optics (10 atoms, 294 k-points, 147-point k-mesh for the optics, 177 bands, k·p interpolation between the k-points): 1.9 min on 4 vCPUs (AMD EPYC)."]}}